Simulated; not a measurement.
{"formula": "Ir2InB2", "space_group": "Fddd", "property": "electric field gradients and quadrupole couplings", "method": {"name": "r²SCAN", "program": "dft", "known_error": "These runs use's own PAW data, which differ from the ground state's."}, "notes": ["The gradients are for atoms at rest. Vzz is the tensor's principal value of largest size. A coupling is the size of eQVzz/h, for the isotope's tabulated quadrupole moment Q (Stone, IAEA, INDC(NDS)-0833, 2021).", "Spin–orbit coupling is left out, which can move the gradients at and beside Ir and In. In our tests it moved some heavy elements' by next to nothing, and Bi's in Bi₂Se₃ by over half."], "caution": "Some of these results are doubtful; see the notes after them.", "structure": {"origin_choice": 2, "cell": {"a": 4.983, "b": 9.49, "c": 11.716}, "sites": [["Ir", "16g", 0.125, 0.125, 0.5035], ["In", "8a", 0.125, 0.125, 0.125], ["B", "16f", 0.125, 0.4498, 0.125]], "relaxed_in": "r²SCAN", "starting_structure": "a calculated one from the Alexandria database"}, "values": {"sites": {"Ir": {"Vzz_1e21_V_per_m2": 32.1, "asymmetry": 0.0, "Vzz_axis": "at 70° to its shortest bond (to B)", "isotope": "191Ir", "quadrupole_coupling_size_MHz": 634, "highest_NQR_line_MHz": 317}, "In": {"Vzz_1e21_V_per_m2": -11.3, "asymmetry": 0.96, "isotope": "115In", "quadrupole_coupling_size_MHz": 211, "highest_NQR_line_MHz": 32.4}, "B": {"Vzz_1e21_V_per_m2": 2.01, "asymmetry": 0.76, "isotope": "11B", "quadrupole_coupling_size_MHz": 1.97, "highest_NQR_line_MHz": 1.08}}}, "ground_state": {"method": "r²SCAN", "program": "dft", "energy_above_hull_meV_per_atom": 27, "magnetic_order": "none"}, "notes_on_the_results": {"notes": ["Among the atoms of Ir, Vzz lies along 2 different directions.", "By Löwdin's projections in the DFT code, Ir's d orbitals hold 7.89 electrons, and dxy + dx²−y² − (dxz + dyz)/2 − dz² is −0.30, with z along the axis of Vzz. These counts move charge from anions to cations, so they compare only between sites with like neighbours, and to about 0.03 electron. A positive imbalance makes Vzz more positive, but uneven p orbitals, which aren't counted, often outweigh it.", "The gradient at Ir is less sure than the known error says.", "At In and B, a coarser mesh of k-points may change the gradient by up to a quarter, or by 0.04 × 10²¹ V/m² where it is small.", "Where the asymmetry is near 1, Vzz's sign and axis say little.", "The remaining notes are on the crystal's structure and ground state.", "Another structure of this formula, one from OQMD in space group I4/mmm, lies 14 meV per atom below the crystal."]}, "run_times": {"this_property": ["r²SCAN single point with electric field gradients (10 atoms, 2,916 k-points): 92 s on 4 vCPUs (Intel Xeon).", "r²SCAN single point with electric field gradients on a coarser k-mesh as a check (10 atoms, 1,372 k-points): 76 s on 4 vCPUs (Intel Xeon).", "r²SCAN single point (10 atoms, 768 k-points): 24 s on 4 vCPUs (AMD EPYC).", "Together these used 13 vCPU-minutes."]}}